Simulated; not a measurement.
{"formula": "Pb4Zr3TiO12", "space_group": "I4mm", "property": "Seebeck coefficient against doping and temperature", "of": {"carriers": "electrons"}, "method": {"name": "Boltzmann equation at a constant relaxation time, on r²SCAN's bands with spin–orbit coupling", "program": "The DFT code and BoltzTraP2 26.3.1"}, "notes": ["BoltzTraP2 interpolated the bands from 75 k-points that symmetry leaves distinct, and misses further points near the edges by about 2 meV.", "Each mass is that of one parabolic band with as many electrons and the same conductivity or Seebeck coefficient.", "The values without an axis are for grains of all orientations side by side.", "While one sign of carrier conducts, the coefficient depends on how the relaxation time changes with energy, and not on its length. The second set of values has scattering in proportion to the density of states, which in doped crystals missed measurements by more, nearly always falling short, and sometimes had the wrong sign.", "The highest power factor is sought among the dopings of 10¹⁷ to 10²¹ per cm³ that give the coefficient the carriers' own sign, and leave the Fermi level within 0.5 eV of the gap.", "Doping only moves the Fermi level in the static crystal's bands, which is crude at 10²¹ per cm³. Phonon drag and polarons are left out, and whether the crystal can be so doped or so heated isn't calculated.", "The remaining notes are on the crystal's structure and ground state.", "The gap in r²SCAN is typically 20 to 30% too narrow, by our tests.", "With spin–orbit coupling a gap in r²SCAN is usually too narrow, so it needn't be nearer the real one than the gap without."], "caution": "Some of these results are doubtful; see the notes after them.", "values": {"net_doping_per_cm3": [1e+18, 1e+19, 1e+20, 1e+21], "seebeck_coefficient_microvolt_per_K": {"300 K": [-368, -179, -52, null], "600 K": [-456, -262, -99, null], "900 K": [-512, -316, -141, -56]}, "seebeck_coefficient_with_scattering_by_density_of_states_microvolt_per_K": {"300 K": [-324, -139, -27, null], "600 K": [-406, -212, -55, null], "900 K": [-455, -259, -84, 51]}, "seebeck_coefficient_by_axis_microvolt_per_K": {"a": {"300 K": [-370, -181, -52, null], "600 K": [-457, -262, -98, null], "900 K": [-513, -317, -143, -74]}, "c": {"300 K": [-364, -178, -53, null], "600 K": [-456, -262, -100, null], "900 K": [-511, -315, -138, -27]}}, "conductivity_over_relaxation_time_1e18_per_ohm_m_s": {"300 K": [0.072, 0.72, 6.6, null], "600 K": [0.07, 0.69, 6.3, null], "900 K": [0.064, 0.63, 5.6, 23]}, "conductivity_over_relaxation_time_by_axis_1e18_per_ohm_m_s": {"a": {"300 K": [0.06, 0.61, 5.6, null], "600 K": [0.059, 0.58, 5.3, null], "900 K": [0.054, 0.53, 4.8, 21]}, "c": {"300 K": [0.097, 0.96, 8.7, null], "600 K": [0.092, 0.91, 8.3, null], "900 K": [0.084, 0.83, 7.4, 26]}}, "fermi_level_above_the_conduction_band_bottom_eV": {"300 K": [-0.05, 0.03, 0.19, null], "600 K": [-0.15, -0.02, 0.18, null], "900 K": [-0.27, -0.09, 0.15, 0.49]}, "conductivity_mass_in_electron_masses": {"300 K": [0.39, 0.39, 0.43, null], "600 K": [0.4, 0.41, 0.45, null], "900 K": [0.44, 0.45, 0.5, 1.2]}, "seebeck_mass_in_electron_masses": {"300 K": [0.38, 0.37, 0.38, null], "600 K": [0.37, 0.38, 0.38, null], "900 K": [0.39, 0.39, 0.4, 0.63]}, "highest_power_factor_over_relaxation_time_1e10_W_per_m_K2_s": {"300 K": 2.5, "600 K": 6.6, "900 K": 11}, "doping_at_that_power_factor_per_cm3": {"300 K": 2e+19, "600 K": 5e+19, "900 K": 9e+19}, "seebeck_coefficient_at_that_power_factor_microvolt_per_K": {"300 K": -131, "600 K": -138, "900 K": -148}, "gap_of_these_bands_eV": 2.45}, "structure": {"cell": {"a": 8.148, "c": 8.56}, "sites": [["Pb", "8c", 0.2385, 0.2385, 0], ["Zr", "2a", 0, 0, 0.2901], ["Zr", "4b", 0, 0.5, 0.2836], ["Ti", "2a", 0, 0, 0.774], ["O", "2a", 0, 0, 0.0598], ["O", "2a", 0, 0, 0.57], ["O", "4b", 0, 0.5, 0.0535], ["O", "8d", 0.2405, 0, 0.8204], ["O", "8d", 0.2511, 0, 0.3276]], "relaxed_in": "r²SCAN", "starting_structure": "an ordered model of a disordered alloy, made by putting other elements into a structure from the Materials Project or the Crystallography Open Database and relaxing it with the learned potential PET-OMat"}, "ground_state": {"method": "r²SCAN", "program": "dft", "energy_above_hull_meV_per_atom": 40, "magnetic_order": "none"}, "notes_on_the_results": {"notes": ["The bands have a gap of 2.45 eV, against a gap of 2.71 eV without spin–orbit coupling.", "Within 0.3 eV of their bottom, the conduction bands have minima at the zone-boundary point k = (0, 0, 1) (one valley). Here k is in the reciprocal axes of the conventional cell. Valleys with a barrier of under 15 meV between them count as one.", "A null Seebeck coefficient at one doping is where the Fermi level would lie over 0.5 eV beyond the gap, which wasn't calculated.", "The remaining notes are on the crystal's structure and ground state.", "Another structure of this formula, one from the Materials Project in space group Pm, lies 9 meV per atom below the crystal."], "on_the_method": {"known_error": "In our only tests with gaps over 1 eV in r²SCAN, on three oxides and TiCoSb, whose gaps reach 2.2 eV, it fell short of all 14 measured coefficients, typically by a third."}}, "run_times": {"this_property": ["r²SCAN+SOC single point with band energies, 3 runs (20 atoms, 32 k-points): from 37 s (bands at 27 k-points) to 41 s (bands at 43 k-points) on 16 vCPUs (AMD EPYC), summing to 2.0 min.", "BoltzTraP2, band interpolation and Boltzmann transport (20 atoms, 24 bands, 75 irreducible k-points): 8 s on 4 vCPUs (AMD EPYC).", "BoltzTraP2, band interpolation and search for valleys (20 atoms, 24 bands, 75 irreducible k-points): 3 s on 4 vCPUs (AMD EPYC).", "Together these used 32 vCPU-minutes."]}}